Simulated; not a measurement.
{"formula": "Hf3NiPd3As4", "space_group": "Pm", "property": "orbital make-up of the electronic states", "method": {"name": "r²SCAN, with Löwdin's projections of the states", "program": "our DFT code", "known_error": "In our tests on 61 crystals, our DFT code and VASP agreed within 0.05 eV on a centre and 1 point on a share nine times in ten, but another choice of orbitals often changes a share by 10 to 60% of itself, and typically moves a centre by 0.1 eV, or by 0.3 for an early metal's d and 0.7 for a metal's p."}, "notes": ["Our DFT code projects the states on free atoms' orbitals, made orthogonal by Löwdin's method, and our own script averages over energy, so counts and shares are approximate.", "A shell's centre is the mean energy of the middle 80% of its filled states, over all its element's atoms, and its marks are the means around their 10% and 90% points. Its count includes its share of the bonds, so a formally empty shell has one too.", "Energies are from the Fermi level, and states are counted down to −12 eV, or −17 for Hf 5d, As 4s and As 4p. A shell may have gaps between its marks, so its centre is a mean and needn't be a level. Weight in a distant band can pull a mark far out, and the centre too.", "Densities of states are of both spins, and are converged to about 5%, except beside narrow peaks and in dips. Those at the Fermi level are averaged over about 0.1 eV, so beside a steep edge they take in its tail.", "The rest of the states lies in shells that aren't named, such as most elements' outer s, or in no orbital, as between the atoms. Most metals' empty p shells aren't projected on, so their neighbours' counts and shares take in part of that weight.", "These states are calculated without spin–orbit coupling, which would split Hf 5d."], "values": {"filled_shells": {"Hf 5d": {"electrons_per_atom": 3.1, "centre_eV": -3.3, "lower_mark_eV": null, "upper_mark_eV": -0.8}, "Ni 3d": {"electrons_per_atom": 8.9, "centre_eV": -2.1, "lower_mark_eV": -3.9, "upper_mark_eV": -0.9}, "Pd 4d": {"electrons_per_atom": 9.2, "centre_eV": -3.95, "lower_mark_eV": -5.8, "upper_mark_eV": -1.9}, "As 4s": {"electrons_per_atom": 1.5, "centre_eV": -12.18, "lower_mark_eV": -13.3, "upper_mark_eV": -7.2}, "As 4p": {"electrons_per_atom": 3.7, "centre_eV": -4.34, "lower_mark_eV": -6.7, "upper_mark_eV": -1.3}}, "states_at_the_fermi_level_per_eV_per_atom": 0.09, "mean_states_per_eV_per_atom_in_ranges_from_the_fermi_level": {"−1.5 to 0 eV": 0.49, "−0.3 to 0 eV": 0.11, "0 to 0.3 eV": 0.17, "0 to 1.5 eV": 0.46}, "shares_at_the_fermi_level_percent": {"Hf 5d": 47, "As 4p": 20, "Pd 4d": 16, "Ni 3d": 11, "As 4s": 2, "the rest": 5}, "states_at_the_fermi_level_per_eV_per_atom_of_its_element": {"Hf 5d": 0.16, "Ni 3d": 0.1, "Pd 4d": 0.053, "As 4s": 0.004, "As 4p": 0.049}}, "structure": {"cell": {"a": 6.526, "b": 3.874, "c": 7.554, "beta": 90.57}, "sites": [["Hf", "1a", 0, 0, 0], ["Hf", "1a", 0.4986, 0, 0.1427], ["Hf", "1b", 0.5726, 0.5, 0.5148], ["Ni", "1a", 0.8868, 0, 0.3731], ["Pd", "1a", 0.4146, 0, 0.7638], ["Pd", "1b", 0.1791, 0.5, 0.2672], ["Pd", "1b", 0.6872, 0.5, 0.8883], ["As", "1a", 0.2782, 0, 0.4553], ["As", "1a", 0.8247, 0, 0.6808], ["As", "1b", 0.2744, 0.5, 0.9426], ["As", "1b", 0.7896, 0.5, 0.2115]], "relaxed_in": "r²SCAN", "starting_structure": "a calculated one from the Open Quantum Materials Database"}, "ground_state": {"method": "r²SCAN", "program": "our DFT code", "energy_above_hull_meV_per_atom": 18, "magnetic_order": "none"}, "notes_on_the_results": {"notes": ["Part of Hf 5d lies far down, among the s bands, which pull its lower mark down to −8.6 eV, so that isn't given as a value.", "Within 1.5 eV of the Fermi level the density of states, per eV and atom and averaged over about 0.1 eV, is highest (0.79) at the lower end of that range. Within 1.5 eV of the Fermi level it is lowest (0.077) at −0.05 eV."]}, "run_times": {"this_property": ["Our DFT code, r²SCAN single point with density of states (11 atoms, 270 k-points, 1,530-point k-mesh for the density of states): 4.0 min on 16 vCPUs (Intel Xeon)."]}}